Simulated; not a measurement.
{"formula": "Li2TlAsBr6", "space_group": "R-3", "property": "electric field gradients and quadrupole couplings", "method": {"name": "r²SCAN+rVV10", "program": "dft", "known_error": "In our tests on 74 crystals, 83 quadrupole couplings of various elements lay typically 10% from the measured ones, and within 25% four times in five, though small ones can be far off."}, "notes": ["The gradients are for atoms at rest. Vzz is the tensor's principal value of largest size. A coupling is the size of eQVzz/h, for the isotope's tabulated quadrupole moment Q (Stone, IAEA, INDC(NDS)-0833, 2021).", "Spin–orbit coupling is left out, which can move the gradients at and beside Tl. In our tests it moved some heavy elements' by next to nothing, and Bi's in Bi₂Se₃ by over half.", "We haven't compared a gradient at Tl with measurement, so the known error doesn't cover it.", "The remaining notes are on the crystal's structure and ground state.", "Without spin–orbit coupling, the gap in r²SCAN+rVV10 of a halide of Tl or Pb is typically about 10% too narrow.", "With spin–orbit coupling a gap in r²SCAN+rVV10 is usually too narrow, so it needn't be nearer the real one than the gap without."], "values": {"sites": {"Li": {"Vzz_1e21_V_per_m2": 0.009, "asymmetry": 0.0, "isotope": "7Li", "quadrupole_coupling_size_MHz": 0.0084, "highest_NQR_line_MHz": 0.0042}, "Tl": {"Vzz_1e21_V_per_m2": -8.73, "asymmetry": 0.0}, "As": {"Vzz_1e21_V_per_m2": 0.22, "asymmetry": 0.0, "isotope": "75As", "quadrupole_coupling_size_MHz": 1.67, "highest_NQR_line_MHz": 0.835}, "Br": {"Vzz_1e21_V_per_m2": 27.5, "asymmetry": 0.13, "Vzz_axis": "towards a neighbouring As", "isotope": "79Br", "quadrupole_coupling_size_MHz": 205, "highest_NQR_line_MHz": 103}}}, "structure": {"cell": {"a": 6.706, "c": 23.066}, "sites": [["Li", "6c", 0, 0, 0.1683], ["Tl", "3a", 0, 0, 0], ["As", "3b", 0, 0, 0.5], ["Br", "18f", 0.0067, 0.3279, 0.4342]], "relaxed_in": "r²SCAN+rVV10", "starting_structure": "a calculated one from the Alexandria database"}, "ground_state": {"method": "r²SCAN+rVV10", "program": "dft", "energy_above_hull_meV_per_atom": 38, "magnetic_order": "none"}, "notes_on_the_results": {"notes": ["Among the atoms of Br, Vzz lies along 3 different directions.", "By Löwdin's projections, Br's p orbital along the axis of Vzz holds 1.61 electrons, and the two across it 1.91 each on average. These counts move charge from anions to cations, so they compare only between sites with like neighbours, and to about 0.03 electron. In our tests such counts followed large changes of a gradient, but not always those of about 10%."]}, "run_times": {"this_property": ["r²SCAN+rVV10 single point with electric field gradients (10 atoms, 196 k-points): 14 s on 16 vCPUs (Intel Xeon).", "r²SCAN+rVV10 single point (10 atoms, 196 k-points): 16 s on 16 vCPUs (Intel Xeon).", "Together these used 8.0 vCPU-minutes."]}}